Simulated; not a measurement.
{"title": "The residual resistivity of CoSi (B20) with C on sites of Si, 6.2 for each 100 of all its sites, which is 12% of its Si sites: a null result", "composition, at.%": {"Co": 50.0, "Si": 43.8, "C": 6.2}, "the perfect crystal": "CoSi (B20), P2_13 (198)", "series": ["The residual resistivity of CoSi (B20) with C on sites of Si", "The residual resistivity of CoSi (B20) with defects, about 6 for each 100 of all the crystal's sites", "The residual resistivity of silicides with C on sites of Si, about 6 for each 100 of all the crystal's sites"], "method": "The Kubo–Greenwood formula, summed by our own script on the levels and velocities of plane-wave PAW DFT in VASP 6.6.1, in r²SCAN, PBEsol and LDA, all on structures that PBEsol relaxed at 520 eV on 2×2×2 k-points. Each method has one self-consistent run on each cell, on 8 other inequivalent k-points, at 400 eV, with a Gaussian smearing of 0.1 eV and the PBE PAW datasets C, Si and Co. These cells have no spin, since PBEsol, begun with parallel moments, had kept none over 0.15 μB by the end of its relaxation, though its iterations can lose weak ones. A periodic cell conducts perfectly by itself, so each one's conductivity, as a mean over directions, was summed with an added scattering rate η of 0.1 to 0.5 eV (a Lorentzian's half width), and fitted to 1/(ρ + aη) + cη. The result is the cells' mean ρ, and the extrapolation is our own. The atoms are at rest, so it leaves out phonons, as well as grain boundaries, surfaces, spin–orbit coupling and localisation beyond the cell.", "structures found by": "Three supercells of different shapes each had 96 Co and 96 Si sites. In each, 12 random Si atoms were replaced by C. Each cell was shaken and relaxed on the learned potential PET-MAD, and PBEsol then relaxed its atoms and its cell. The disorder is frozen in, and wasn't annealed. We didn't calculate whether the crystal would hold so much, or would hold it in this form, so a real film may instead have other defects, clusters or a second phase.", "our tests": "We compared about 680 of our results with about 3 defects for each 100 sites, in PBEsol, with the dilute limit by another method and program, which they needn't match exactly. In hosts with ample carriers, about 530 defects with no spin gave a median of 0.99 times that limit, with four fifths between 0.78 and 1.22 times, and all between 0.3 and 2.5. Another 70 weak scatterers, whose limit is under 5 µΩ·cm, gave 0.8 to 2.3 times, and 34 that were run with spin 0.2 to 1.9. In semimetals and other hosts with few carriers, 46 gave 0.1 to 3.3 times. That leaves out the cases that we call unresolved and ten whose guests lay in another place, and no larger amount was compared. The functionals share these errors, so their spread is no bound on them.", "lab check": "This method narrowly passed its lab check on crystals. r²SCAN (or PBEsol, for three with moments) was off by a factor of 1.32 on average, where our limit for passing is 1.35, against the measured residual resistivities of 21 crystals with 2 to 26% of vacancies or solutes. It gave 0.6 to 1.3 times the measured value, but 3.5 times for one nitride whose perfect crystal is unstable. It put in the right order all ten pairs that differ only in amount, and whose measured values differ by over 20%. None had interstitials or exchanged atoms, and none was of NiAl, TiN, Ru, Mo, Rh or Ir.", "results": {"r²SCAN": {"the residual resistivity, in µΩ·cm": null, "what the fit gave, which isn't to be taken as the resistivity, µΩ·cm": 492, "the same for the perfect crystal, which should give zero, µΩ·cm": 372.7, "states at the Fermi level, per eV and atom": 0.22, "the perfect crystal's states there": 0.15}, "PBEsol": {"the residual resistivity, in µΩ·cm": null, "what the fit gave, which isn't to be taken as the resistivity, µΩ·cm": 460, "the same for the perfect crystal, which should give zero, µΩ·cm": 312.3, "states at the Fermi level, per eV and atom": 0.24, "the perfect crystal's states there": 0.16}, "LDA": {"the residual resistivity, in µΩ·cm": null, "what the fit gave, which isn't to be taken as the resistivity, µΩ·cm": 449, "the same for the perfect crystal, which should give zero, µΩ·cm": 291.0, "states at the Fermi level, per eV and atom": 0.24, "the perfect crystal's states there": 0.17}}, "the relaxed cells, in PBEsol": {"density, g/cm³": 6.82, "the perfect crystal's density, g/cm³": 6.85, "swelling over the perfect crystal with as many sites, % by volume (unsure by 0.5 points or more)": -1.9, "the largest principal strain of any cell against the perfect crystal, at equal volumes, % (unsure by up to 2 points)": 0.8, "rms move of the atoms from their sites, Å": 0.17, "shortest and typical distance from an atom of the first element to the nearest of the second, Å": {"C–C": [2.71, 3.1], "C–Si": [2.37, 2.58], "C–Co": [1.88, 1.94], "Si–Si": [2.57, 2.65], "Si–Co": [2.18, 2.25], "Co–Co": [2.37, 2.54]}}, "the first cell": {"vectors, Å": [[-0.055, -8.713, -8.745], [-0.039, -8.724, 8.756], [-13.033, -0.07, -0.012]], "atoms, Å": [["C", -5.57, -8.25, -3.03], ["C", -5.2, -5.17, 3.45], ["C", -8.1, -16.09, -1.31], ["C", -8.19, -3.16, -1.07], ["C", -7.36, -1.3, 0.81], ["C", -3.59, -7.48, -1.31], ["C", -3.34, -5.98, 5.25], ["C", -2.87, -10.08, -3.55], ["C", -3.0, -14.56, 0.91], ["C", -12.27, -11.78, 3.03], ["C", -11.53, -10.16, 0.92], ["C", -10.14, -12.28, -3.01], ["Si", -5.03, -9.39, 3.68], ["Si", -5.84, -12.43, 1.5], ["Si", -8.03, -11.61, 2.87], ["Si", -7.21, -10.22, 0.67], ["Si", -5.06, -5.1, -0.75], ["Si", -8.0, -7.25, -1.54], ["Si", -7.21, -5.89, -3.63], ["Si", -5.82, -8.05, 1.51], ["Si", -8.01, -7.26, 2.86], ["Si", -7.23, -5.9, 0.72], ["Si", -5.11, -13.79, -0.69], ["Si", -5.91, -8.05, 5.78], ["Si", -7.23, -5.89, 5.1], ["Si", -5.18, -9.39, 8.07], ["Si", -5.9, -3.62, -2.85], ["Si", -7.26, -10.27, 5.11], ["Si", -5.1, -9.51, -5.15], ["Si", -5.92, -3.66, 1.44], ["Si", -8.05, -2.95, 2.91], ["Si", -5.03, -9.41, -0.73], ["Si", -5.9, -12.42, -2.89], ["Si", -8.05, -11.55, -1.46], ["Si", -7.26, -10.26, -3.73], ["Si", -5.03, -5.13, -5.02], ["Si", -5.88, -8.03, -7.25], ["Si", -8.02, -7.25, -5.84], ["Si", -7.27, -14.56, 0.71], ["Si", -0.68, -9.4, 3.69], ["Si", -1.46, -12.41, 1.52], ["Si", -3.69, -11.63, 2.86], ["Si", -2.87, -10.28, 0.7], ["Si", -0.73, -5.05, -0.69], ["Si", -1.52, -8.03, -2.91], ["Si", -2.91, -5.92, -3.67], ["Si", -0.76, -5.05, 3.73], ["Si", -1.48, -8.07, 1.5], ["Si", -3.62, -7.17, 2.85], ["Si", -2.9, -5.84, 0.64], ["Si", -0.82, -13.74, -0.71], ["Si", -1.56, -7.94, 5.9], ["Si", -3.83, -15.97, -1.45], ["Si", -0.75, -9.36, 8.07], ["Si", -1.53, -3.66, -2.9], ["Si", -3.69, -2.85, -1.53], ["Si", -2.9, -10.18, 5.04], ["Si", -0.78, -9.4, -5.07], ["Si", -1.51, -3.65, 1.47], ["Si", -3.76, -2.93, 2.83], ["Si", -2.91, -1.51, 0.64], ["Si", -0.72, -9.44, -0.71], ["Si", -1.58, -12.44, -2.89], ["Si", -3.7, -11.68, -1.54], ["Si", -0.79, -13.77, 3.69], ["Si", -1.57, -8.03, -7.25], ["Si", -3.72, -7.3, -5.86], ["Si", -9.39, -9.48, 3.7], ["Si", -10.27, -12.41, 1.49], ["Si", -9.43, -5.13, -0.68], ["Si", -10.24, -8.08, -2.91], ["Si", -12.42, -7.3, -1.5], ["Si", -11.59, -5.89, -3.72], ["Si", -9.38, -5.14, 3.73], ["Si", -10.17, -8.08, 1.49], ["Si", -12.38, -7.29, 2.88], ["Si", -11.57, -5.93, 0.68], ["Si", -9.39, -13.75, -0.64], ["Si", -10.18, -8.13, 5.89], ["Si", -12.38, -15.97, -1.49], ["Si", -11.51, -5.89, 5.07], ["Si", -9.38, -9.48, 8.03], ["Si", -10.18, -3.73, -2.88], ["Si", -12.36, -2.91, -1.52], ["Si", -11.58, -10.24, 5.07], ["Si", -9.44, -9.46, -5.07], ["Si", -10.23, -3.72, 1.55], ["Si", -12.45, -11.64, -5.87], ["Si", -11.52, -1.56, 0.66], ["Si", -9.41, -9.4, -0.72], ["Si", -12.43, -11.58, -1.55], ["Si", -11.68, -10.27, -3.71], ["Si", -9.44, -13.8, 3.68], ["Si", -10.22, -8.08, -7.25], ["Si", -12.4, -7.27, -5.92], ["Si", -11.59, -14.62, 0.67], ["Co", -8.1, -12.42, 0.66], ["Co", -7.13, -9.39, 2.82], ["Co", -4.97, -10.29, 1.53], ["Co", -5.89, -11.56, 3.73], ["Co", -8.15, -8.16, -3.77], ["Co", -7.22, -4.84, -1.52], ["Co", -4.74, -6.58, -2.55], ["Co", -5.96, -7.16, -0.54], ["Co", -8.07, -8.13, 0.61], ["Co", -7.07, -5.03, 2.88], ["Co", -4.99, -5.85, 1.64], ["Co", -5.85, -7.05, 3.69], ["Co", -8.09, -8.14, 4.92], ["Co", -7.22, -13.65, -1.52], ["Co", -5.13, -14.7, -2.75], ["Co", -6.14, -15.89, -0.65], ["Co", -8.12, -12.49, 4.95], ["Co", -7.29, -9.1, 7.12], ["Co", -5.05, -10.25, 5.94], ["Co", -6.53, -2.52, -0.46], ["Co", -8.16, -3.86, 0.68], ["Co", -7.22, -9.39, -6.06], ["Co", -5.05, -1.59, 1.47], ["Co", -5.98, -11.58, -5.0], ["Co", -8.28, -12.5, -3.65], ["Co", -6.98, -9.26, -1.76], ["Co", -4.82, -10.32, -2.91], ["Co", -5.89, -11.53, -0.65], ["Co", -8.12, -16.89, 0.59], ["Co", -7.15, -13.79, 2.84], ["Co", -4.94, -14.66, 1.52], ["Co", -5.88, -7.3, -4.76], ["Co", -3.66, -12.67, 0.61], ["Co", -2.82, -9.36, 2.78], ["Co", -0.2, -10.53, 1.76], ["Co", -1.6, -11.52, 3.72], ["Co", -3.7, -8.37, -3.81], ["Co", -2.86, -4.98, -1.59], ["Co", -0.69, -5.9, -2.83], ["Co", -1.71, -7.22, -0.69], ["Co", -3.71, -8.1, 0.54], ["Co", -2.74, -4.97, 2.69], ["Co", -0.64, -5.94, 1.51], ["Co", -1.55, -7.17, 3.74], ["Co", -3.73, -7.93, 5.0], ["Co", -2.95, -13.81, -1.85], ["Co", -0.62, -14.62, -2.76], ["Co", -1.84, -15.69, -0.47], ["Co", -3.78, -3.75, -3.73], ["Co", -2.86, -9.33, 7.18], ["Co", -0.69, -10.24, 5.93], ["Co", -1.55, -2.8, -0.66], ["Co", -3.81, -3.72, 0.56], ["Co", -2.87, -9.39, -6.0], ["Co", -0.65, -1.55, 1.54], ["Co", -1.87, -11.42, -4.84], ["Co", -4.05, -13.03, -4.06], ["Co", -2.87, -9.32, -1.61], ["Co", -0.83, -10.25, -2.87], ["Co", -1.61, -11.53, -0.64], ["Co", -3.85, -16.82, 0.63], ["Co", -2.89, -13.81, 2.74], ["Co", -0.72, -14.63, 1.56], ["Co", -1.6, -7.18, -5.02], ["Co", -12.47, -12.61, 0.48], ["Co", -11.46, -9.38, 2.76], ["Co", -9.34, -10.29, 1.57], ["Co", -10.4, -11.59, 3.7], ["Co", -12.46, -8.13, -3.79], ["Co", -11.54, -5.05, -1.58], ["Co", -9.35, -5.94, -2.83], ["Co", -10.28, -7.24, -0.65], ["Co", -12.39, -8.36, 0.63], ["Co", -11.52, -5.06, 2.84], ["Co", -9.36, -5.96, 1.58], ["Co", -10.24, -7.22, 3.76], ["Co", -12.42, -8.13, 5.03], ["Co", -11.2, -13.42, -1.83], ["Co", -9.17, -14.92, -2.56], ["Co", -10.27, -15.94, -0.6], ["Co", -12.47, -12.45, 4.88], ["Co", -11.53, -9.43, 7.22], ["Co", -9.35, -10.35, 5.94], ["Co", -10.11, -2.9, -0.66], ["Co", -12.4, -3.77, 0.62], ["Co", -11.53, -9.43, -5.95], ["Co", -9.2, -1.59, 1.51], ["Co", -10.3, -11.63, -4.88], ["Co", -12.53, -12.48, -3.79], ["Co", -11.57, -9.38, -1.64], ["Co", -9.45, -10.44, -2.8], ["Co", -10.51, -11.29, -0.39], ["Co", -12.5, -16.84, 0.61], ["Co", -11.62, -13.64, 2.82], ["Co", -9.38, -14.65, 1.56], ["Co", -10.29, -7.2, -5.05]]}, "notes_on_the_results": {"doubts": ["This method couldn't resolve the resistivity, so none is given. The perfect crystal should give zero, but on average over the functionals it gives over half as much as these cells, as the fit can take low transitions between a crystal's own bands for scattering."]}, "run_times": ["relaxations with the learned potential PET-MAD, and not DFT, 4 runs (192 atoms): 34 to 64 s each on 4 vCPUs (AMD EPYC).", "PBEsol test for moments, in VASP, 4 runs (192 atoms): 920 to 2,116 s each on 32 vCPUs (AMD EPYC, Intel Xeon).", "PBEsol relaxation, in VASP, 5 runs (192 atoms): 610 to 5,091 s each on 32 vCPUs (AMD EPYC, Intel Xeon).", "r²SCAN single point with optical matrix elements, in VASP, 6 runs (192 atoms): 1,441 to 4,271 s each on 32 vCPUs (AMD EPYC, Intel Xeon).", "PBEsol single point with optical matrix elements, in VASP, 6 runs (192 atoms): 1,118 to 2,642 s each on 32 vCPUs (AMD EPYC, Intel Xeon).", "LDA single point with optical matrix elements, in VASP, 6 runs (192 atoms): 1,135 to 2,629 s each on 32 vCPUs (AMD EPYC, Intel Xeon)."]}